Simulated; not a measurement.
{"material": "GaN with Be on 4.17% of the cation sites and Hf on 4.17% of the cation sites, stress-free", "series": ["GaN with 2 X on cation sites and 2 Hf on cation sites, in a cell of 48 formula units, stress-free: the element X changes", "GaN with 2 Be on cation sites and 2 X on cation sites, in a cell of 48 formula units, stress-free: the element X changes", "GaN with n Be on cation sites and n Hf on cation sites, in a cell of 48 formula units, stress-free: the number n changes"], "method": "Plane-wave PAW DFT in our DFT code, with static nuclei, in a neutral periodic cell of 48 formula units, Ga44Be2Hf2N48. Structures were searched with the learned potential PET-MAD, which also proposed the steps, and relaxed on r²SCAN+rVV10's forces at the k-point (¼, ¼, ¼). Values in r²SCAN, PBEsol and LDA are each relaxed again in that functional, on its own lattice, and HSE06's are single points on the r²SCAN+rVV10 structures. Energies, gaps and charges are taken on four k-points that include Γ, after a search for lower electronic states, which also tries spin in the main method, and in the others if the gap is narrow. A gap is between the last filled and the first empty level there, a defect's included. The smooth cutoff is centred at 570 eV, or 510 eV in HSE06. The cell's size and c/a are free, and it keeps its hexagonal or cubic shape. The cations are in one fixed quasi-random arrangement. Coordinations are Hoppe's effective ones, with their weighted bond lengths. The layered structure is the wurtzite's own cell, relaxed with each column's mean buckling held at zero, so it needn't be a minimum. Rock salt and zinc blende have a quasi-random arrangement of their own. Two cells' levels are lined up by the mean electrostatic potential at their N atoms. There is no vibrational, surface or interface energy.", "known_errors": ["The checks against measurements give mean differences, for r²SCAN+rVV10 unless another method is named. Our marks were set beforehand. A value's is in brackets, and changes between compositions or stresses have to be within 50% of their size, with 80% going the right way.", "The lattice constant a, against AlScN and GaScN films: 0.8% off on 13 values (mark 1%); the changes are 31% off; 9 of 9 go the right way. This met our marks.", "The ratio c/a, against AlScN, AlBN, GaScN and ZnMgO films: 0.9% off on 20 values (mark 1.5%); the changes are 33% off; 12 of 12 go the right way. This met our marks.", "The HSE06 gap, against AlScN, AlBN, AlYN and ZnMgO films: 12% off on 13 values (mark 10%); the changes are 39% off; 7 of 8 go the right way. This missed our marks.", "The dopant's share past which rock salt is lower than wurtzite, against where it first appears in films: 33% off on 4 values (mark 25%). This missed our marks. It's 49% against 35 to 40% in AlScN, 37% against 58% in ZnMgO, and 19% against 30% in AlCrN.", "Other dopants weren't checked, nor the effects of vacancies or strain.", "VASP's r²SCAN+rVV10 differs by 1% on 7 energies (of 339 meV per formula unit on average).", "In undoped crystals, on 33 energies (of 350 meV per formula unit on average), the differences from the RPA are 3% for r²SCAN+rVV10, 5% for r²SCAN, 9% for PBEsol, 6% for LDA and 4% for HSE06.", "A doped cell's stress-free phases are searched twice, the second time harder. So a lower form may remain.", "Another quasi-random arrangement of the dopants changed 36 energies between phases by 5% on average, and 27 meV per formula unit at most."], "energy_over_the_wurtzite_phase_meV_per_formula_unit": {"layered hexagonal (held flat)": {"r²SCAN+rVV10": 431.5, "r²SCAN": 436.1, "PBEsol": 410.3, "LDA": 426.7, "HSE06": 430.2, "methods_agree_on_the_sign": "yes"}, "rock salt": {"r²SCAN+rVV10": 805.6, "r²SCAN": 857.2, "PBEsol": 772.9, "LDA": 790.2, "HSE06": 861.3, "methods_agree_on_the_sign": "yes"}, "zinc blende": {"r²SCAN+rVV10": 24.9, "r²SCAN": 25.2, "PBEsol": 22.2, "LDA": 21.6, "HSE06": 30.5, "methods_agree_on_the_sign": "yes"}}, "lowest_of_these": {"r²SCAN+rVV10": "wurtzite", "r²SCAN": "wurtzite", "PBEsol": "wurtzite", "LDA": "wurtzite", "HSE06": "wurtzite"}, "changes": {"from": "GaN, stress-free", "the layered hexagonal (held flat) phase's energy over the wurtzite phase's, in meV per formula unit": {"r²SCAN+rVV10": -58.7, "r²SCAN": -59.3, "PBEsol": -57.8, "LDA": -60.3, "HSE06": -59.5, "methods_agree_on_the_sign": "yes"}, "the rock salt phase's energy over the wurtzite phase's, in meV per formula unit": {"r²SCAN+rVV10": -85.7, "r²SCAN": -89.9, "PBEsol": -87.6, "LDA": -90.4, "HSE06": -93.8, "methods_agree_on_the_sign": "yes"}, "the zinc blende phase's energy over the wurtzite phase's, in meV per formula unit": {"r²SCAN+rVV10": 11.2, "r²SCAN": 11.2, "PBEsol": 10.6, "LDA": 10.8, "HSE06": 11.6, "methods_agree_on_the_sign": "yes"}, "the wurtzite phase's gap, in eV": {"r²SCAN+rVV10": 0.06, "r²SCAN": 0.07, "PBEsol": 0.07, "LDA": 0.05, "HSE06": 0.04, "methods_agree_on_the_sign": "yes"}, "the wurtzite phase's last filled and first empty levels, in eV": {"HSE06": [-0.01, 0.03]}}, "phases": {"wurtzite": {"search": "PET-MAD relaxed 51 starts, of which 51 kept this phase, and r²SCAN+rVV10 refined 2.", "r²SCAN+rVV10": {"a_A": 3.179, "c_A": 5.163, "c_over_a": 1.624, "mean_u": 0.3773, "least_and_most_buckling_of_a_column_A": [0.57, 0.71], "volume_per_cation_site_A3": 22.6, "by_element": {"Ga": {"coordination": 4.0, "bond_A": 1.945, "bader_charge_e": 1.66}, "Be": {"coordination": 4.0, "bond_A": 1.822, "bader_charge_e": 1.73}, "Hf": {"coordination": 4.0, "bond_A": 2.034, "bader_charge_e": 2.34}, "N": {"coordination": 4.0, "bond_A": 1.942, "bader_charge_e": -1.69}}}, "r²SCAN": {"a_A": 3.187, "c_A": 5.174}, "PBEsol": {"a_A": 3.184, "c_A": 5.173}, "LDA": {"a_A": 3.155, "c_A": 5.128}, "gap_eV": {"r²SCAN+rVV10": 2.43, "r²SCAN": 2.43, "PBEsol": 1.96, "LDA": 2.18, "HSE06": 3.3}}, "layered hexagonal (held flat)": {"r²SCAN+rVV10": {"a_A": 3.298, "c_A": 4.726, "c_over_a": 1.433, "mean_u": 0.5, "least_and_most_buckling_of_a_column_A": [0.0, 0.0], "volume_per_cation_site_A3": 22.26, "by_element": {"Ga": {"coordination": 3.5, "bond_A": 1.935, "bader_charge_e": 1.7}, "Be": {"coordination": 3.0, "bond_A": 1.746, "bader_charge_e": 1.74}, "Hf": {"coordination": 4.3, "bond_A": 2.063, "bader_charge_e": 2.37}, "N": {"coordination": 3.4, "bond_A": 1.927, "bader_charge_e": -1.73}}}, "r²SCAN": {"a_A": 3.298, "c_A": 4.773}, "PBEsol": {"a_A": 3.303, "c_A": 4.739}, "LDA": {"a_A": 3.275, "c_A": 4.688}, "gap_eV": {"r²SCAN+rVV10": 1.89, "r²SCAN": 1.86, "PBEsol": 1.41, "LDA": 1.66, "HSE06": 2.71}, "last_filled_and_first_empty_levels'_shifts_from_the_wurtzite_phase_eV": {"HSE06": [0.54, -0.05]}}, "rock salt": {"search": "PET-MAD relaxed 67 starts, of which 67 kept this phase, and r²SCAN+rVV10 refined 9.", "r²SCAN+rVV10": {"a_A": 4.228, "volume_per_cation_site_A3": 18.9, "by_element": {"Ga": {"coordination": 5.9, "bond_A": 2.104, "bader_charge_e": 1.75}, "Hf": {"coordination": 5.9, "bond_A": 2.167, "bader_charge_e": 2.46}, "Be": {"coordination": 3.0, "bond_A": 1.714, "bader_charge_e": 1.73}, "N": {"coordination": 5.6, "bond_A": 2.088, "bader_charge_e": -1.78}}}, "r²SCAN": {"a_A": 4.238}, "PBEsol": {"a_A": 4.239}, "LDA": {"a_A": 4.2}, "gap_eV": {"r²SCAN+rVV10": 1.31, "r²SCAN": 1.3, "PBEsol": 0.77, "LDA": 0.77, "HSE06": 2.07}, "last_filled_and_first_empty_levels'_shifts_from_the_wurtzite_phase_eV": {"HSE06": [0.14, -1.09]}}, "zinc blende": {"search": "PET-MAD relaxed 51 starts, of which 51 kept this phase, and r²SCAN+rVV10 refined 2.", "r²SCAN+rVV10": {"a_A": 4.489, "volume_per_cation_site_A3": 22.62, "by_element": {"Ga": {"coordination": 4.0, "bond_A": 1.945, "bader_charge_e": 1.65}, "Hf": {"coordination": 4.0, "bond_A": 2.031, "bader_charge_e": 2.32}, "Be": {"coordination": 4.0, "bond_A": 1.824, "bader_charge_e": 1.73}, "N": {"coordination": 4.0, "bond_A": 1.943, "bader_charge_e": -1.68}}}, "r²SCAN": {"a_A": 4.499}, "PBEsol": {"a_A": 4.497}, "LDA": {"a_A": 4.456}, "gap_eV": {"r²SCAN+rVV10": 2.21, "r²SCAN": 2.21, "PBEsol": 1.75, "LDA": 1.97, "HSE06": 3.05}, "last_filled_and_first_empty_levels'_shifts_from_the_wurtzite_phase_eV": {"HSE06": [0.03, -0.22]}}}, "r²SCAN+rVV10_structure_of_the_wurtzite_phase": {"cell_A": [[9.538, 0.0, 0.0], [0.0, 11.014, 0.0], [0.0, 0.0, 10.326]], "fractional_positions": {"Ga": "0.0015 0.9999 0.9992; 0.1679 0.2483 0.9993; 0.0011 0.1662 0.2501; 0.1652 0.4145 0.2464; 0.0040 0.9994 0.5004; 0.1680 0.2408 0.5007; 0.9997 0.1662 0.7500; 0.1679 0.4146 0.7529; 0.9997 0.5000 0.9996; 0.1664 0.7520 0.9991; 0.0048 0.6671 0.2516; 0.1691 0.9195 0.2554; 0.9974 0.4998 0.5019; 0.1672 0.7591 0.5011; 0.0011 0.6668 0.7497; 0.1713 0.9199 0.7457; 0.3328 0.0013 0.9987; 0.4986 0.2506 0.9946; 0.3330 0.1644 0.2552; 0.4997 0.4092 0.2458; 0.4992 0.2424 0.5054; 0.3363 0.1672 0.7452; 0.3369 0.4977 0.9956; 0.4974 0.7538 0.9950; 0.3293 0.6686 0.2466; 0.4952 0.9237 0.2559; 0.4974 0.7607 0.5039; 0.3343 0.6654 0.7525; 0.4963 0.9214 0.7456; 0.6657 0.0007 0.9994; 0.8335 0.2490 0.9993; 0.6659 0.1663 0.2498; 0.8355 0.4124 0.2506; 0.6634 0.0006 0.5005; 0.8335 0.2486 0.5008; 0.6633 0.1709 0.7494; 0.8297 0.4162 0.7498; 0.6634 0.4946 0.9907; 0.8359 0.7516 0.9953; 0.8357 0.9215 0.2513; 0.6677 0.4955 0.5095; 0.8353 0.7516 0.5041; 0.6637 0.6629 0.7507; 0.8320 0.9183 0.7497", "Be": "0.3333 0.0022 0.5022; 0.5018 0.4129 0.7545", "Hf": "0.3360 0.4978 0.5025; 0.6660 0.6660 0.2465", "N": "0.0021 0.0005 0.1885; 0.1676 0.2489 0.1885; 0.9985 0.1654 0.4380; 0.1608 0.4113 0.4368; 0.9996 0.9994 0.6888; 0.1658 0.2498 0.6886; 0.0001 0.1664 0.9387; 0.1662 0.4163 0.9410; 0.9992 0.5007 0.1892; 0.1661 0.7525 0.1884; 0.0017 0.6676 0.4401; 0.1761 0.9238 0.4426; 0.0001 0.4996 0.6897; 0.1681 0.7496 0.6891; 0.0010 0.6664 0.9384; 0.1672 0.9170 0.9361; 0.3318 0.0013 0.1862; 0.4983 0.2460 0.1855; 0.3342 0.1575 0.4428; 0.5080 0.4102 0.4340; 0.3336 0.0023 0.6770; 0.4999 0.2605 0.6923; 0.3326 0.1661 0.9355; 0.4990 0.4148 0.9283; 0.3345 0.4998 0.1898; 0.4928 0.7563 0.1861; 0.3339 0.6731 0.4365; 0.4911 0.9242 0.4427; 0.3413 0.4955 0.6981; 0.4996 0.7510 0.6910; 0.3325 0.6666 0.9405; 0.4993 0.9188 0.9359; 0.6661 0.9990 0.1891; 0.8341 0.2482 0.1884; 0.6676 0.1664 0.4381; 0.8326 0.4170 0.4392; 0.6664 0.0023 0.6887; 0.8337 0.2500 0.6886; 0.6670 0.1666 0.9385; 0.8346 0.4159 0.9384; 0.6667 0.4912 0.1833; 0.8411 0.7540 0.1864; 0.6645 0.6662 0.4446; 0.8332 0.9164 0.4395; 0.6565 0.4947 0.6955; 0.8318 0.7491 0.6915; 0.6661 0.6666 0.9431; 0.8332 0.9177 0.9387"}}, "run_times": ["one phase's search with PET-MAD, and its r²SCAN+rVV10 relaxations in our DFT code, 6 runs (96 atoms): 123 to 346 s each on 8 vCPUs (AMD EPYC, AMD EPYC 9755, Intel Xeon).", "one route's r²SCAN+rVV10 relaxations and elastic bands in our DFT code, with starts and steps from PET-MAD (96 atoms): 791 s on 8 vCPUs (AMD EPYC 9755).", "r²SCAN+rVV10 single points in our DFT code, with a search for lower electronic states and Bader charges (96 atoms): 1,097 s on 8 vCPUs (AMD EPYC 9755).", "the phases, bands and saddle relaxed again in r²SCAN, in our DFT code, with steps from PET-MAD (96 atoms): 941 s on 8 vCPUs (AMD EPYC 9755).", "r²SCAN single points in our DFT code, with a search for lower electronic states (96 atoms): 495 s on 8 vCPUs (AMD EPYC 9755).", "the phases, bands and saddle relaxed again in PBEsol, in our DFT code, with steps from PET-MAD (96 atoms): 492 s on 8 vCPUs (AMD EPYC 9755).", "PBEsol single points in our DFT code, with a search for lower electronic states (96 atoms): 99 s on 8 vCPUs (AMD EPYC 9755).", "the phases, bands and saddle relaxed again in LDA, in our DFT code, with steps from PET-MAD (96 atoms): 553 s on 8 vCPUs (AMD EPYC 9755).", "LDA single points in our DFT code, with a search for lower electronic states (96 atoms): 114 s on 8 vCPUs (AMD EPYC 9755).", "HSE06 single points in our DFT code, with a search for lower electronic states (96 atoms): 60 s on one H100."]}